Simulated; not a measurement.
{"formula": "ScPtAlSi", "space_group": "Cmc2_1", "property": "orbital make-up of the electronic states", "method": {"name": "r²SCAN, with Löwdin's projections of the states", "program": "our DFT code", "known_error": "In our tests on 61 crystals, our DFT code and VASP agreed within 0.05 eV on a centre and 1 point on a share nine times in ten, but another choice of orbitals often changes a share by 10 to 60% of itself, and typically moves a centre by 0.1 eV, or by 0.3 for an early metal's d and 0.7 for a metal's p."}, "notes": ["Our DFT code projects the states on free atoms' orbitals, made orthogonal by Löwdin's method, and our own script averages over energy, so counts and shares are approximate.", "A shell's centre is the mean energy of the middle 80% of its filled states, over all its element's atoms, and its marks are the means around their 10% and 90% points. Its count includes its share of the bonds, so a formally empty shell has one too.", "Energies are from the Fermi level, and states are counted down to −12 eV, or −17 for Sc 3d, Al 3p and Si 3p. A shell may have gaps between its marks, so its centre is a mean and needn't be a level. Weight in a distant band can pull a mark far out, and the centre too.", "Densities of states are of both spins, and are converged to about 5%, except beside narrow peaks and in dips. Those at the Fermi level are averaged over about 0.1 eV, so beside a steep edge they take in its tail.", "The rest of the states lies in shells that aren't named, such as most elements' outer s, or in no orbital, as between the atoms. Most metals' empty p shells aren't projected on, so their neighbours' counts and shares take in part of that weight.", "The d shell of Sc is wide enough to take in part of the neighbours' states, so its weight in the filled states and at the Fermi level can be too high.", "These states are calculated without spin–orbit coupling, which would split Pt 5d."], "structure": {"cell": {"a": 4.168, "b": 9.676, "c": 6.453}, "sites": [["Sc", "4a", 0, 0.0778, 0], ["Pt", "4a", 0, 0.2074, 0.4951], ["Al", "4a", 0, 0.3746, 0.1937], ["Si", "4a", 0, 0.3673, 0.7932]], "relaxed_in": "r²SCAN", "starting_structure": "a calculated one from the Open Quantum Materials Database"}, "values": {"filled_shells": {"Sc 3d": {"electrons_per_atom": 1.9, "centre_eV": -2.68, "lower_mark_eV": -6.9, "upper_mark_eV": -0.5}, "Pt 5d": {"electrons_per_atom": 9.0, "centre_eV": -4.97, "lower_mark_eV": -6.7, "upper_mark_eV": -2.9}, "Al 3p": {"electrons_per_atom": 2.3, "centre_eV": -4.32, "lower_mark_eV": -9.5, "upper_mark_eV": -1.1}, "Si 3p": {"electrons_per_atom": 3.0, "centre_eV": -4.48, "lower_mark_eV": -7.6, "upper_mark_eV": -1.5}}, "states_at_the_fermi_level_per_eV_per_atom": 0.25, "mean_states_per_eV_per_atom_in_ranges_from_the_fermi_level": {"−1.5 to 0 eV": 0.3, "−0.3 to 0 eV": 0.21, "0 to 0.3 eV": 0.34, "0 to 1.5 eV": 0.56}, "shares_at_the_fermi_level_percent": {"Sc 3d": 49, "Si 3p": 13, "Al 3p": 13, "Pt 5d": 10, "the rest": 14}, "states_at_the_fermi_level_per_eV_per_atom_of_its_element": {"Sc 3d": 0.49, "Pt 5d": 0.1, "Al 3p": 0.13, "Si 3p": 0.13}}, "ground_state": {"method": "r²SCAN", "program": "our DFT code", "energy_above_hull_meV_per_atom": 89, "magnetic_order": "none"}, "notes_on_the_results": {"notes": ["Within 1.5 eV of the Fermi level the density of states, per eV and atom and averaged over about 0.1 eV, is highest (0.75) at +0.45 eV. Within 1.5 eV of the Fermi level it is lowest (0.19) at −0.30 eV."]}, "run_times": {"this_property": ["Our DFT code, r²SCAN single point with density of states (8 atoms, 486 k-points, 2,890-point k-mesh for the density of states): 26 s on 16 vCPUs (AMD EPYC)."]}}